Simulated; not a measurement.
{"material": "amorphous Al₃₉Sn₃₆In₂₅ oxide", "family": "amorphous oxide semiconductors", "design": {"base": "In", "second": "Al", "second_percent": 39, "third": "Sn", "third_percent": 36, "fourth": null, "fourth_percent": 0}, "nominal_atomic_percent": {"Al": 14.55, "In": 9.33, "O": 62.69, "Sn": 13.43}, "method": "One cell of this glass, which learned potentials quenched from the melt and DFT then relaxed. One cell's values scatter about the glass's. Springs kept the hot anions from pairing. So fast a quench leaves more disorder than a real glass has, and the composition may really crystallise or unmix. VASP then calculated the cells in r²SCAN+rVV10 at one k-point, without spin. A cell counts as relaxed if no force is over 0.15 eV/Å. A learned potential proposes how the ions follow a strain or a field, and directions in which it slides are pinned. That can leave one cell's modulus a fifth too high. The moduli are Voigt's averages, an upper bound. Neighbours are counted within 1.32 times the cation's usual distance to its three nearest anions, and their means are over the cations. The mean bond length averages each kind of bond's median. The formation energy is from the elements' crystals and molecules, whose runs had their own cutoff and k-meshes, with no correction. The electrons' responses are plain r²SCAN's. The spectrum is of independent electrons on a finer mesh, with the empty bands raised by HSE06's shift. Tauc's line is fitted where α is 30,000 to 200,000 per cm, and no gap is given where it ends well below the cells' lowest transitions. The index is at 633 nm, from ε∞ in a finite field, with that spectrum's dispersion.", "check_against_measurements": {"summary": "Against measurements on dense films and bulk glasses of oxides and oxynitrides, this method's mean error, and its root-mean-square error in a change, were: density 1% low and 5% (45 cases); Young's modulus 18% low and 21% (29 cases); index 1% high and 3% (34 cases); dielectric constant κ 3% low and 37% (76 cases); Tauc gap 13% low and 23% (31 cases, and 1 with no value). Over amorphous materials of all sorts, they were 1% high and 2% for 50 bond lengths, and 1% high and 13% for 53 coordination numbers. No formation energy or thermal conductivity was compared.", "properties": {"density": {"bar": "met", "least_change_taken_as_resolved": "12%"}, "Young's modulus": {"bar": "missed, with an error in a change of 21% (23% among films), against a bar of 11% and 64% for predicting no change", "least_change_taken_as_resolved": "26%"}, "refractive index": {"bar": "missed, with an error in a change of 4.1% among films, against a bar of 3.5% and 19% for predicting no change", "least_change_taken_as_resolved": "7%"}, "dielectric constant κ": {"bar": "missed, with an error in a change of 37% (45% among films), against a bar of 15% and 90% for predicting no change", "least_change_taken_as_resolved": "57%"}, "mean bond length": {"bar": "missed, with an error in a change of 2.7% among films, against a bar of 2% and 22% for predicting no change", "least_change_taken_as_resolved": "4%"}, "mean coordination number": {"bar": "missed, with an error in a change of 13% (15% among films), against a bar of 10% and 69% for predicting no change", "least_change_taken_as_resolved": "17%"}}}, "atoms_in_the_cell": {"Al": 15, "In": 9, "O": 64, "Sn": 14}, "density_g_per_cm3": 5.54, "youngs_modulus_gpa": 129.306, "mean_coordination": 5.368, "mean_bond_length_angstrom": 1.99, "formation_energy_ev_per_atom": -2.296, "bulk_modulus_gpa": 108.186, "shear_modulus_gpa": 49.703, "failures": [], "structure_from_the_learned_potential": {"cubic_cell_side_angstrom": 10.748, "positions_angstrom": {"Al": [[6.182, 5.197, 10.114], [6.617, 9.74, 4.242], [10.193, 2.744, 3.463], [6.148, 4.413, 1.832], [8.594, 10.548, 8.706], [6.076, 1.473, 3.264], [5.066, 0.59, 6.186], [2.178, 4.638, 6.833], [0.334, 6.431, 9.929], [6.805, 5.145, 7.404], [3.245, 5.311, 9.884], [8.898, 9.653, 5.954], [3.541, 0.145, 9.349], [3.347, 10.705, 1.702], [3.997, 2.694, 0.587]], "In": [[4.887, 7.845, 6.012], [5.565, 8.039, 9.607], [1.257, 0.092, 7.134], [9.209, 4.745, 0.483], [0.624, 10.444, 10.364], [6.686, 2.279, 9.215], [9.775, 4.896, 5.772], [8.797, 8.423, 0.548], [3.717, 2.58, 7.768]], "O": [[9.463, 7.501, 2.368], [6.031, 1.675, 7.22], [3.535, 3.326, 2.548], [0.53, 4.076, 6.941], [3.564, 7.58, 4.444], [8.572, 5.429, 7.358], [7.476, 0.516, 9.932], [10.627, 4.655, 9.566], [2.214, 6.342, 6.538], [10.297, 6.912, 5.241], [10.508, 10.166, 5.653], [6.834, 6.509, 8.796], [6.295, 7.921, 3.894], [8.377, 9.434, 4.258], [7.127, 0.943, 4.654], [7.248, 1.244, 1.758], [9.378, 2.96, 5.009], [7.207, 5.426, 0.842], [5.79, 10.416, 2.901], [0.109, 7.357, 8.317], [6.366, 3.31, 3.211], [5.428, 3.728, 0.424], [4.31, 1.87, 9.666], [0.459, 8.263, 0.26], [6.08, 4.157, 8.667], [10.677, 1.85, 10.47], [1.221, 6.024, 3.539], [10.339, 10.59, 8.535], [2.102, 6.594, 9.626], [1.12, 3.348, 3.449], [2.749, 4.006, 0.252], [9.537, 10.371, 0.711], [8.192, 8.882, 9.142], [2.361, 0.588, 2.982], [9.256, 6.658, 10.216], [10.152, 1.06, 2.972], [3.152, 4.498, 8.31], [4.21, 7.917, 7.954], [1.621, 1.895, 8.227], [4.641, 1.475, 4.633], [1.564, 1.187, 5.309], [2.908, 6.573, 1.756], [9.402, 3.347, 2.036], [3.18, 3.553, 5.831], [4.729, 6.179, 10.312], [5.768, 5.971, 6.142], [0.498, 5.624, 1.027], [4.64, 1.216, 1.462], [2.541, 0.338, 0.183], [2.164, 9.722, 8.877], [1.958, 8.905, 6.317], [8.287, 8.059, 6.404], [8.14, 0.055, 6.998], [3.726, 0.477, 7.394], [8.179, 3.069, 10.467], [6.951, 3.798, 6.108], [4.982, 10.014, 9.938], [5.635, 9.743, 5.741], [3.949, 9.07, 1.652], [1.107, 8.796, 3.453], [6.691, 8.584, 0.732], [8.853, 2.421, 7.913], [5.336, 5.608, 2.927], [8.166, 5.512, 4.251]], "Sn": [[2.838, 2.306, 4.201], [0.682, 10.704, 3.955], [9.031, 1.608, 0.9], [4.52, 7.499, 2.683], [7.909, 1.984, 6.176], [10.683, 2.903, 8.681], [8.567, 7.435, 4.18], [1.543, 7.433, 4.985], [2.063, 4.678, 2.118], [0.809, 7.389, 2.007], [8.809, 7.229, 8.209], [6.304, 4.843, 4.563], [2.153, 7.86, 8.05], [6.156, 10.531, 0.83]]}}, "structure_relaxed_by_dft": {"cubic_cell_side_angstrom": 10.732, "positions_angstrom": {"Al": [[6.174, 5.187, 10.098], [6.624, 9.738, 4.244], [10.174, 2.749, 3.462], [6.151, 4.401, 1.83], [8.569, 10.529, 8.688], [6.051, 1.464, 3.249], [5.044, 0.583, 6.174], [2.181, 4.636, 6.82], [0.336, 6.422, 9.913], [6.789, 5.139, 7.394], [3.239, 5.304, 9.873], [8.896, 9.624, 5.953], [3.537, 0.151, 9.333], [3.333, 10.695, 1.698], [3.992, 2.687, 0.592]], "In": [[4.865, 7.833, 6.01], [5.554, 8.025, 9.6], [1.272, 0.101, 7.123], [9.199, 4.734, 0.482], [0.62, 10.431, 10.351], [6.676, 2.274, 9.215], [9.769, 4.896, 5.753], [8.775, 8.402, 0.544], [3.759, 2.594, 7.756]], "O": [[9.45, 7.479, 2.359], [6.009, 1.673, 7.211], [3.536, 3.331, 2.548], [0.533, 4.076, 6.926], [3.567, 7.567, 4.419], [8.556, 5.416, 7.337], [7.464, 0.506, 9.918], [10.618, 4.645, 9.55], [2.216, 6.343, 6.526], [10.279, 6.92, 5.222], [10.507, 10.139, 5.655], [6.819, 6.492, 8.784], [6.311, 7.912, 3.882], [8.383, 9.422, 4.255], [7.106, 0.935, 4.642], [7.231, 1.245, 1.751], [9.367, 2.943, 5.012], [7.203, 5.422, 0.841], [5.792, 10.383, 2.891], [0.109, 7.356, 8.301], [6.348, 3.296, 3.208], [5.424, 3.719, 0.422], [4.315, 1.866, 9.66], [0.46, 8.25, 0.255], [6.057, 4.145, 8.65], [10.659, 1.841, 10.458], [1.219, 6.011, 3.541], [10.316, 10.57, 8.521], [2.098, 6.585, 9.614], [1.114, 3.349, 3.44], [2.743, 3.994, 0.25], [9.52, 10.348, 0.73], [8.162, 8.865, 9.131], [2.346, 0.588, 2.977], [9.246, 6.643, 10.194], [10.135, 1.065, 2.963], [3.156, 4.5, 8.296], [4.205, 7.901, 7.957], [1.634, 1.899, 8.222], [4.622, 1.457, 4.619], [1.544, 1.207, 5.303], [2.905, 6.57, 1.75], [9.374, 3.351, 2.044], [3.191, 3.559, 5.814], [4.721, 6.168, 10.313], [5.752, 5.962, 6.137], [0.497, 5.613, 1.022], [4.63, 1.22, 1.483], [2.536, 0.358, 0.182], [2.158, 9.713, 8.871], [1.986, 8.903, 6.3], [8.26, 8.04, 6.398], [8.123, 0.048, 6.979], [3.711, 0.48, 7.387], [8.171, 3.059, 10.458], [6.939, 3.787, 6.101], [4.981, 10.004, 9.915], [5.622, 9.725, 5.732], [3.938, 9.061, 1.628], [1.103, 8.79, 3.437], [6.665, 8.551, 0.744], [8.838, 2.407, 7.906], [5.335, 5.603, 2.91], [8.141, 5.493, 4.243]], "Sn": [[2.829, 2.309, 4.196], [0.675, 10.692, 3.952], [9.024, 1.602, 0.919], [4.536, 7.497, 2.66], [7.893, 1.978, 6.165], [10.672, 2.895, 8.666], [8.541, 7.417, 4.161], [1.546, 7.431, 4.971], [2.065, 4.683, 2.114], [0.809, 7.378, 2.0], [8.793, 7.211, 8.197], [6.275, 4.826, 4.562], [2.152, 7.855, 8.042], [6.146, 10.51, 0.825]]}}, "run_times": ["melt and quench on the learned potential PET-MAD-S 1.6 (with VASP's single points, to correct its pressure), 6 runs (99 to 102 atoms): 2,372 to 5,598 s each on 16 vCPUs (AMD EPYC, Intel Xeon).", "r²SCAN+rVV10 relaxation in VASP, 6 runs (99 to 102 atoms): 382 to 778 s each on 16 vCPUs (AMD EPYC).", "r²SCAN response to a field in VASP, 4 runs (99 to 102 atoms): 1,986 to 3,472 s each on 16 vCPUs (AMD EPYC, Intel Xeon).", "r²SCAN+rVV10 force constants in VASP, 4 runs (99 to 102 atoms): 699 to 1,186 s each on 16 vCPUs (AMD EPYC).", "r²SCAN+rVV10 elastic constants in VASP, 6 runs (99 to 102 atoms): 990 to 1,863 s each on 16 vCPUs (AMD EPYC, Intel Xeon).", "HSE06 levels in VASP, 4 runs (99 to 102 atoms): 213 to 315 s each on 16 vCPUs (AMD EPYC, Intel Xeon).", "r²SCAN optical spectrum in VASP, 4 runs (99 to 102 atoms): 1,104 to 2,077 s each on 16 vCPUs (AMD EPYC, Intel Xeon)."]}